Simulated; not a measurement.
{"formula": "Mg5Ag4Zn2", "space_group": "P-1", "property": "relaxed structure and formation energy", "method": {"name": "r²SCAN", "program": "our DFT code", "known_error": "On alloys and other crystals with few anions or none in our tests, it missed measured formation enthalpies by 0.05 eV per atom and volumes by 1.5% on average. Its competing phases and elements may have used any of our builds. Put on one zero, their energies agreed within 0.13 meV per atom in nine of ten, but about one magnetic run in fifty ended in another state."}, "notes": ["A learned potential took the relaxation's first steps, and DFT finished it. No distortion of lower symmetry was looked for, except any that an order of spins or orbitals brings, so the crystal may be unstable against one.", "The hull is built from a list of measured and predicted phases of these elements, in the same method. Most of those were relaxed by a learned potential and then loosely by DFT, which in a few left the potential's cell as it was.", "In our tests the cohesive energies of 22 transition metals missed by 0.4 eV per atom on average, and a compound carries its elements' errors in proportion.", "The states at the Fermi level are averaged over about 0.1 eV.", "A label such as Mg1 counts that element's sites, in the structure's order.", "The crystal's structure is within 0.1 Å of space group C2/m.", "The formation energy is relative to hcp Mg, fcc Ag and hcp Zn.", "Our list of phases has no other structure of this formula, so none was compared."], "structure": {"cell": {"a": 4.631, "b": 5.45, "c": 8.543, "alpha": 85.92, "beta": 89.86, "gamma": 65.24}, "sites": [["Mg", "1a", 0, 0, 0], ["Mg", "2i", 0.2865, 0.4284, 0.8946], ["Mg", "2i", 0.3561, 0.288, 0.5406], ["Ag", "2i", 0.1668, 0.6654, 0.2753], ["Ag", "2i", 0.4397, 0.1219, 0.1974], ["Zn", "2i", 0.0801, 0.8392, 0.6333]], "relaxed_in": "r²SCAN", "before_relaxation": {"source": "a calculated one from the Alexandria database", "space_group": "P-1", "cell": {"a": 4.7, "b": 5.441, "c": 8.57, "alpha": 85.79, "beta": 89.4, "gamma": 66.7}, "sites": [["Mg", "1a", 0, 0, 0], ["Mg", "2i", 0.2874, 0.4287, 0.8957], ["Mg", "2i", 0.3528, 0.288, 0.5403], ["Ag", "2i", 0.1695, 0.6633, 0.2748], ["Ag", "2i", 0.4409, 0.1179, 0.1955], ["Zn", "2i", 0.0843, 0.8375, 0.6333]]}}, "values": {"formation_energy_eV_per_atom": -0.127, "energy_above_hull_meV_per_atom": 71, "cohesive_energy_eV_per_atom": 2.22, "band_gap_eV": 0.0, "states_at_fermi_level_per_eV_per_atom": 0.26, "unenhanced_sommerfeld_coefficient_mJ_per_K2_per_mol_of_atoms": 0.61, "density_g_per_cm3": 5.82, "volume_Å3_per_atom": 17.75, "magnetic_order": "none", "dimensions_of_bonding": 3, "is_polar": false, "nearest_neighbours_Å": {"Ag–Zn": 2.63, "Mg–Ag": 2.77}, "neighbours": {"Mg1": "6 Ag (2 at 2.77, 2 at 2.95 and 2 at 2.96 Å), 6 Mg (2 at 3.03, 2 at 3.21 and 2 at 3.23 Å) and 2 Zn at 3.29 Å", "Mg2": "6 Ag (4 at 2.79 to 2.90 and 2 at 3.25 to 3.28 Å), 1 Zn at 2.90 Å and 6 Mg at 3.03 to 3.23 Å", "Mg3": "5 Ag at 2.81 to 3.11 Å, 5 Zn (3 at 2.85 to 2.90 and 2 at 3.25 to 3.27 Å) and 4 Mg (1 at 2.99, 2 at 3.15 and 1 at 3.18 Å)", "Ag1": "1 Zn at 2.63 Å, 6 Mg at 2.77 to 2.82 Å and 3 Ag (1 at 2.82, 1 at 3.26 and 1 at 3.28 Å) [1 more Zn at 3.24 Å]", "Ag2": "2 Zn at 2.74 Å, 3 Ag (1 at 2.82, 1 at 3.26 and 1 at 3.28 Å) and 8 Mg at 2.89 to 3.28 Å", "Zn": "3 Ag (1 at 2.63 and 2 at 2.74 Å), 1 Zn at 2.68 Å and 7 Mg (4 at 2.85 to 2.90 and 3 at 3.25 to 3.29 Å) [1 more Ag at 3.24 Å]"}, "lowest_mixture_of_other_formulas": [{"formula": "MgAg", "space_group": "Pm-3m", "share_of_atoms": 0.727, "formation_energy_eV_per_atom": -0.211, "structure_is_from": "the Materials Project"}, {"formula": "MgZn2", "space_group": "P6_3/mmc", "share_of_atoms": 0.273, "formation_energy_eV_per_atom": -0.165, "structure_is_from": "the Materials Project"}], "energy_above_that_mixture_meV_per_atom": 71}, "repeats": [{"of": "relaxation and ground state", "report": ["VASP relaxed Mg₅Ag₄Zn₂ again in r²SCAN, from our DFT code's structure but with its own starting spins, with VASP's own PAW files and energies of the elements. Our DFT code's values are in brackets.", "It has space group P-1 (within 0.1 Å of space group C2/m), with a = 4.674 Å (4.631 Å), b = 5.507 Å (5.450 Å), c = 8.347 Å (8.543 Å), α = 87.13° (85.92°), β = 89.83° (89.86°), γ = 64.94° (65.24°), and no atom shifted by more than 0.026 Å within the cell.", "Formation energy: −0.134 eV per atom (−0.127).", "Volume: 17.67 Å³ per atom (17.75).", "Gap: 0.00 eV (0.00)."], "run_times": {"this_calculation": ["The learned potential PET-OMat, finite-difference Hessian to precondition DFT's relaxation, 2 runs (11 atoms): 9 to 10 s each on 4 vCPUs (AMD EPYC)."]}}], "notes_on_the_results": {"notes": ["No lower state came from starting with parallel spins."]}, "run_times": {"relaxation_and_ground_state": ["The learned potential PET-MAD, first guess at the structure, which DFT may not use (11 atoms): 9 s on 4 vCPUs (AMD EPYC).", "Our DFT code, r²SCAN single point (11 atoms, 60 k-points, spin-polarised): 18 s on 4 vCPUs (AMD EPYC).", "Our DFT code, r²SCAN single point, 3 runs (11 atoms, 196 k-points, light settings): from 6 s to 14 s (spin-polarised) on 16 vCPUs (AMD EPYC), summing to 33 s.", "Our DFT code, r²SCAN relaxation, 2 runs (11 atoms): 31 s (486 k-points, 6 steps) and 68 s (224 k-points, 17 steps) on 16 vCPUs (AMD EPYC).", "Our DFT code, r²SCAN single point with band energies (11 atoms, 252 k-points, bands at 580 k-points): 26 s on 16 vCPUs (AMD EPYC).", "Together these used 44 vCPU-minutes."]}}